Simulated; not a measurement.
{"formula": "LiH2AsO4", "space_group": "Pna2_1", "property": "refractive index and optical absorption", "method": {"name": "r²SCAN by independent particles, moved to HSE06's gap, without excitons, local fields, phonons or spin–orbit coupling", "program": "dft", "known_error": "In our tests on 54 crystals with direct gaps over 1.2 eV, it missed the refractive index measured below the gap by 3% on average, while Abbe numbers were about a quarter too high, and absorption near the edge was often only half the measured."}, "notes": ["The onsets share the error of HSE06's gap. In our tests on 19 crystals other than halides to which it gave over 6 eV, HSE06 missed the measured gap, mostly an edge of absorption, by 0.65 eV on average, and was usually too narrow.", "The remaining notes are on the crystal's structure and ground state.", "The gap in r²SCAN is typically 20 to 30% too narrow, by our tests."], "values": {"refractive_index_at_long_wavelengths": 1.56, "electronic_permittivity": 2.45, "refractive_index_at_589_nm": 1.58, "refractive_index_at_589_nm_by_polarisation": {"along a": 1.54, "along b": 1.59, "along c": 1.6}, "birefringence_at_long_wavelengths": 0.055, "birefringence_at_589_nm": 0.058, "abbe_number": 61, "onset_of_direct_absorption_at_1_per_μm_eV": 6.55, "onset_above_band_gap_eV": 0.25, "onset_of_direct_absorption_at_10_per_μm_eV": 7.29, "direct_absorption_at_589_nm_per_μm": 0, "efficiency_of_an_ideal_solar_cell_0.5_μm_thick_by_direct_absorption_percent": 0.0}, "structure": {"cell": {"a": 6.401, "b": 7.711, "c": 7.308}, "sites": [["Li", "4a", 0.0182, 0.2148, 0], ["H", "4a", 0.016, 0.8786, 0.0574], ["H", "4a", 0.0168, 0.3633, 0.3276], ["As", "4a", 0.1976, 0.5799, 0.1739], ["O", "4a", 0.0596, 0.0114, 0.5971], ["O", "4a", 0.0785, 0.3808, 0.2001], ["O", "4a", 0.0778, 0.691, 0.0097], ["O", "4a", 0.2191, 0.6864, 0.3694]], "relaxed_in": "r²SCAN", "starting_structure": "a measured one from the Crystallography Open Database"}, "ground_state": {"method": "r²SCAN", "program": "dft", "energy_above_hull_meV_per_atom": 5, "magnetic_order": "none"}, "notes_on_the_results": {"notes": ["Every transition is moved up by 1.28 eV, which makes the least direct gap 6.30 eV, as in HSE06. That is also its band gap.", "The transition across r²SCAN's least direct gap, at Γ, is weak: its Kane energy 2|p|²/m is 0.05 eV, as a mean over polarisations (0.15 along a, 0.00 along b and 0.00 along c). The first transition at that point whose mean Kane energy is 1 eV or more lies 0.45 eV higher.", "Some polarisation reaches 1 per μm at 6.46 eV, and at 6.74 eV all of them do, a spread of 0.27 eV. By axis, it is first reached at 6.74 eV along a, 6.62 eV along b and 6.46 eV along c.", "Up to 13 eV, the mean ε₂, smoothed, has peaks of 1.7 at 8.3 eV, 1.6 at 9.0 eV and 3.1 at 11.1 eV."]}, "run_times": {"this_property": ["HSE06 single point with band energies (32 atoms, 3×3×3 k-mesh, bands at 7 k-points): 71 s on 16 vCPUs (Intel Xeon).", "r²SCAN single point with independent-particle optics, 2 runs (32 atoms, 48 k-points): 45 s (1 k-point for the optics, 55 empty bands) and 10 min (84 empty bands) on 4 vCPUs (AMD EPYC).", "Together these used 63 vCPU-minutes."]}}